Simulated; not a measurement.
{"formula": "Zr6MnAg", "space_group": "I4/mmm", "property": "relaxed structure and formation energy", "method": {"name": "r²SCAN", "program": "dft", "known_error": "On magnetic metals in our tests, it missed measured formation enthalpies by 0.08 eV per atom and volumes by 2% on average. Its competing phases and elements may have used any of our builds. Put on one zero, their energies agreed within 0.13 meV per atom in nine of ten, but about one magnetic run in fifty ended in another state."}, "notes": ["A learned potential took the relaxation's first steps, and DFT finished it. No distortion of lower symmetry was looked for, except any that an order of spins or orbitals brings, so the crystal may be unstable against one.", "The hull is built from a list of measured and predicted phases of these elements, in the same method. Most of those were relaxed by a learned potential and then loosely by DFT, which in a few left the potential's cell as it was.", "In our tests the cohesive energies of 22 transition metals missed by 0.4 eV per atom on average, and a compound carries its elements' errors in proportion.", "The states at the Fermi level are averaged over about 0.1 eV.", "A label such as Zr1 counts that element's sites, in the structure's order.", "The formation energy is relative to ω-Zr (lower in r²SCAN than its usual form), antiferromagnetic δ-Mn (lower in r²SCAN than its usual form) and fcc Ag.", "Our list of phases has no other structure of this formula, so none was compared.", "r²SCAN can give a metal moments that are too large, or that the real one lacks, and can choose the wrong order."], "caution": "Some of these results are doubtful; see the notes after them.", "structure": {"cell": {"a": 4.756, "c": 15.013}, "sites": [["Zr", "4e", 0, 0, 0.2468], ["Zr", "8g", 0, 0.5, 0.1147], ["Mn", "2a", 0, 0, 0], ["Ag", "2b", 0, 0, 0.5]], "relaxed_in": "r²SCAN", "before_relaxation": {"source": "a guess, made by putting other elements into a known structure and scaling its cell", "space_group": "I4/mmm", "cell": {"a": 4.64, "c": 15.205}, "sites": [["Zr", "4e", 0, 0, 0.2484], ["Zr", "8g", 0, 0.5, 0.1082], ["Mn", "2a", 0, 0, 0], ["Ag", "2b", 0, 0, 0.5]]}}, "values": {"formation_energy_eV_per_atom": 0.038, "energy_above_hull_meV_per_atom": 106, "cohesive_energy_eV_per_atom": 4.99, "band_gap_eV": 0.0, "states_at_fermi_level_per_eV_per_atom": 0.93, "unenhanced_sommerfeld_coefficient_mJ_per_K2_per_mol_of_atoms": 2.2, "density_g_per_cm3": 6.94, "volume_Å3_per_atom": 21.23, "magnetic_order": "antiferromagnetic", "kind_of_order_is_decided_in_this_method": true, "net_moment_μB_per_formula_unit": 0.0, "dimensions_of_bonding": 3, "is_polar": false, "nearest_neighbours_Å": {"Zr–Ag": 2.94, "Zr–Mn": 2.94, "Zr–Zr": 3.1}, "neighbours": {"Zr1": "12 Zr (4 at 3.10, 4 at 3.16 and 4 at 3.36 Å)", "Zr2": "2 Mn at 2.94 Å, 2 Ag at 2.94 Å and 9 Zr at 3.10 to 3.44 Å", "Mn": "8 Zr at 2.94 Å and 4 Ag at 3.36 Å", "Ag": "8 Zr at 2.94 Å and 4 Mn at 3.36 Å"}, "lowest_mixture_of_other_formulas": [{"formula": "Zr", "share_of_atoms": 0.438}, {"formula": "Zr2Ag", "space_group": "I4/mmm", "share_of_atoms": 0.375, "formation_energy_eV_per_atom": -0.097, "structure_is_from": "the Materials Project"}, {"formula": "ZrMn2", "space_group": "P6_3/mmc", "share_of_atoms": 0.188, "formation_energy_eV_per_atom": -0.171, "structure_is_from": "the Materials Project"}], "energy_above_that_mixture_meV_per_atom": 106}, "notes_on_the_results": {"notes": ["Against the structure on which the magnetic orders were first compared, the lowest one's relaxation strains the crystal by up to 1.3%."]}, "run_times": {"relaxation_and_ground_state": ["The learned potential PET-OMat, first guess at the structure, which DFT may not use (8 atoms): 8 s on 4 vCPUs (AMD EPYC).", "r²SCAN single point, 3 runs (8 atoms, spin-polarised): from 10 s (75 k-points) to 34 s (512 k-points) on 4 vCPUs (AMD EPYC), summing to 62 s.", "r²SCAN single point, 6 runs (spin-polarised): from 14 s (16 atoms, 144 k-points, light settings) to 46 s (32 atoms, 128 k-points) on 16 vCPUs (AMD EPYC), summing to 2.6 min.", "r²SCAN relaxation, 2 runs (spin-polarised, 5 steps): 13 s (8 atoms, 243 k-points) and 27 s (16 atoms, 120 k-points) on 16 vCPUs (AMD EPYC).", "r²SCAN single point with band energies (16 atoms, 256 k-points, bands at 133 k-points, spin-polarised): 45 s on 16 vCPUs (AMD EPYC).", "Together these used 69 vCPU-minutes."]}}